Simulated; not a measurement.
{"formula": "FeGe2O4", "space_group": "Imma", "property": "Bader charges", "method": {"name": "r²SCAN+U (U = 2.5 eV on Fe), with Bader's analysis of the density", "program": "our DFT code", "known_error": "In our tests on over 100 crystals, our DFT code's and VASP's mean charges of an element differed by 0.01 e in the median, and by about 0.3 e at most, in perchlorates, where our DFT code's match a calculation with all the electrons."}, "notes": ["Sites are numbered by element in the order of the structure's list, and are given only where an element's atoms differ by 0.05 e or more.", "A Bader charge is not an oxidation state: in a salt it's usually smaller, and in an alloy it also counts how the atoms share the space.", "Our own script averages the atoms' charges, and gives any maximum of the density on a bond between two like atoms of a non-metal or metalloid to those atoms.", "The remaining notes are on the crystal's structure and ground state.", "In our tests on oxides, the gap in r²SCAN with a U missed measured ones by 0.5 eV on average, and was about as often too wide as too narrow.", "r²SCAN+U can choose the wrong magnetic order, or give one to a crystal that really has none.", "With a U, an order of the d orbitals can distort a crystal far more than it really does."], "values": {"mean_charges_e": {"Fe": 1.44, "Ge": 1.89, "O": -1.31}, "charges_of_unlike_sites_e": {"Ge1": 2.46, "Ge2": 1.33}, "mean_basin_volumes_Å3": {"Fe": 12.7, "Ge": 9.8, "O": 12.6}}, "structure": {"cell": {"a": 5.988, "b": 5.997, "c": 9.229}, "sites": [["Fe", "4e", 0, 0.25, 0.6431], ["Ge", "4a", 0, 0, 0], ["Ge", "4c", 0.25, 0.25, 0.25], ["O", "8h", 0, 0.0131, 0.7996], ["O", "8i", 0.2192, 0.25, 0.0003]], "relaxed_in": "r²SCAN+U (U = 2.5 eV on Fe)", "starting_structure": "a calculated one from the Open Quantum Materials Database"}, "ground_state": {"method": "r²SCAN+U", "program": "our DFT code", "energy_above_hull_meV_per_atom": 397, "magnetic_order": "antiferromagnetic"}, "notes_on_the_results": {"notes": ["The remaining notes are on the crystal's structure and ground state.", "The crystal's relaxation began in space group I4_1/amd with 14 atoms in the primitive cell, and didn't keep that symmetry.", "Against the structure on which the magnetic orders were first compared, the lowest one's relaxation shifts atoms by up to 0.26 Å."]}, "run_times": {"this_property": ["Our DFT code, r²SCAN+U single point with Bader charges (28 atoms, 120 k-points, spin-polarised): 71 s on 16 vCPUs (AMD EPYC)."]}}